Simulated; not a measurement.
{"formula": "Cd2Si2AsP3", "space_group": "C2", "property": "point defect", "of": {"defect": "C on P's site", "site": ["P", "2b", 0, 0.2861, 0.5]}, "method": {"name": "r²SCAN supercell at one k-point, searched from several starting structures in PBEsol, corrected for its size, and set against HSE06's band edges", "program": "VASP 6.6.1, with our DFT code for the band edges and the permittivity, and pydefect 0.10.1 for the correction", "known_error": "Twenty-four acceptors' levels were 0.26 eV from measured ones on average, and mostly too deep; formation energies were 0.5 eV off for Schottky and Frenkel pairs, nearly all in halides, and a like calculation of neutral oxygen vacancies was 0.8 eV off."}, "notes": ["Charges from +1 to −1 were calculated, in a supercell of 48 atoms whose images lie 10.5 Å apart. There, at one mean-value k-point, away from Γ, VASP relaxed eleven defect structures with PBEsol, and then, with r²SCAN, the best at each charge that the defect held. A relaxation stops, often at its first step in the second functional, once it is predicted to gain under 4 meV more in the first or 8 meV in the second, and that gain is counted. One that runs out of steps may have up to 50 meV left. The size correction (after Kumagai and Oba) uses a static permittivity of 12.1 to 12.8 by axis. Of two sites it is on the one that is lowest at a charge of −1, by 0.14 eV in PBEsol. Its other charges were started only there, and on another site its levels may differ.", "Only the nearest neighbours are listed, so longer bonds may be left out.", "The remaining notes are on the crystal's structure and ground state.", "The gap in r²SCAN is typically 20 to 30% too narrow, by our tests."], "caution": "Some of these results are doubtful; see the notes after them.", "values": {"host_band_gap_eV": 1.91, "stable_charges": [0, -1], "transition_levels": [{"charges": "0/-1", "above_valence_band_eV": 0.03, "below_conduction_band_eV": 1.88, "kind": "shallow acceptor"}], "formation_energy_with_fermi_level_at_valence_band_top_eV": {"0": 2.82, "-1": 2.84}, "formation_energy_with_fermi_level_in_mid_gap_eV": 1.89, "growth_for_these_energies": {"favours_the_defect": "most", "chemical_potentials_from_elements_at_0_K_eV": {"C": -0.23, "P": -0.28}, "in_equilibrium_with": ["solid CdSiAs₂ from the Materials Project", "solid CdSiP₂ from the Materials Project", "solid Cd₃As₂ from the Materials Project", "solid CdAs₂ from the Materials Project", "solid SiC from the Materials Project"]}}, "structure": {"cell": {"a": 12.007, "b": 5.73, "c": 5.77, "beta": 118.15}, "sites": [["Cd", "4c", 0.1289, 0, 0.8713], ["Si", "4c", 0.1271, 0.4871, 0.3822], ["As", "2a", 0, 0.7016, 0], ["P", "2b", 0, 0.2861, 0.5], ["P", "4c", 0.2497, 0.2394, 0.2969]], "relaxed_in": "r²SCAN", "starting_structure": "a calculated one from the Open Quantum Materials Database"}, "ground_state": {"method": "r²SCAN", "program": "our DFT code", "energy_above_hull_meV_per_atom": 3, "magnetic_order": "none"}, "notes_on_the_results": {"notes": ["Aligned by the mean electrostatic potential, HSE06's valence-band top lies 0.27 eV below r²SCAN's, and its conduction-band bottom 0.10 eV above r²SCAN's, whose gap is 1.53 eV with the supercell's settings. Unless it is said below, a deep level stays put while those edges move, so its depth changes by that edge's shift.", "The level (0/−1) is shallow: no deeper state of its hole was found by a search that began in PBEsol, and a hydrogen-like model with a calculated band mass of 0.32 free-electron masses binds it by roughly 0.028 eV.", "At a charge of −1, it has 2 Si at 1.84 Å and 2 Cd at 2.30 Å, where P had 2 Si at 2.26 Å and 2 Cd at 2.56 Å.", "These energies put the crystal 3 meV per atom above its competing phases of other formulas, which is within the functional's error, so it is taken as level with them, which narrows the chemical potentials' range or fixes them.", "With the Fermi level at the valence-band top, the formation energy is 4.07 eV at a charge of +1. By these runs that charge is never stable, and in a larger cell the defect may not keep it."]}, "run_times": {"this_property": ["Our DFT code, r²SCAN single point (8 atoms, 60 k-points): 8 s on 4 vCPUs (AMD EPYC).", "Our DFT code, HSE06 single point with band energies (8 atoms, 60 k-points, bands at 5 k-points): 96 s on 16 vCPUs (AMD EPYC).", "Our DFT code, r²SCAN single point with band energies (8 atoms, 5×5×5 k-mesh, bands at 4 k-points): 11 s on 4 vCPUs (AMD EPYC).", "Our DFT code, r²SCAN DFPT Γ-point phonons, permittivity and Born charges with their ground state (8 atoms, 96 k-points, further k-points of its own for the field's response): 45 s on 16 vCPUs (AMD EPYC).", "pydefect, finite-size charge corrections, 10 runs: 2 to 3 s each on 4 vCPUs, summing to 21 s.", "Its runs, timed or not, include those on the perfect crystal, and any on an element, but not those behind its hull of competing phases."]}}